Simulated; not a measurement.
{"formula": "VGe2", "space_group": "P6_222", "property": "Raman spectrum", "method": {"name": "harmonic modes at Γ, from force constants by displacements in r²SCAN", "program": "The DFT code, with our own scripts for the modes and their symmetries", "known_error": "In our tests on 8 metals, half of 23 measured Raman lines were met within 2.1%, but three were 13 to 15% off."}, "notes": ["Only a few kinds of bond are examined in naming a mode's motion, so it may also stretch others.", "The lines' areas aren't calculated.", "Scattering by magnons is left out.", "The k-points can move a metal's low modes far: in our tests a denser mesh raised one by half in one metal, and made a large imaginary one real in another."], "caution": "Some of these results are doubtful; see the notes after them.", "values": {"lines_allowed_by_symmetry": 9, "strongest_line_cm-1": null, "strongest_line_percent_of_area": null, "strongest_line_efficiency_1e-9_per_cm_per_sr": null, "total_efficiency_1e-9_per_cm_per_sr": null, "lines": [{"frequency_cm-1": 130, "symmetry": "E1", "kinetic_energy_and_motion": "Ge 92%"}, {"frequency_cm-1": 155, "symmetry": "E2", "kinetic_energy_and_motion": "Ge 91%; stretches Ge–Ge"}, {"frequency_cm-1": 159, "symmetry": "E1", "kinetic_energy_and_motion": "Ge 87%"}, {"frequency_cm-1": 211, "symmetry": "E2", "kinetic_energy_and_motion": "Ge 86%; stretches Ge–Ge and V–Ge"}, {"frequency_cm-1": 222, "symmetry": "A1", "kinetic_energy_and_motion": "Ge 100%; stretches Ge–Ge"}, {"frequency_cm-1": 233, "symmetry": "E1", "kinetic_energy_and_motion": "V 89%; stretches V–Ge"}, {"frequency_cm-1": 241, "symmetry": "E1", "kinetic_energy_and_motion": "V 63%, Ge 37%; stretches V–Ge"}, {"frequency_cm-1": 253, "symmetry": "E2", "kinetic_energy_and_motion": "Ge 100%; stretches Ge–Ge"}, {"frequency_cm-1": 267, "symmetry": "E2", "kinetic_energy_and_motion": "V 76%, Ge 24%; stretches V–Ge"}], "optical_modes_by_where_symmetry_allows_them": {"Raman": "A1 + 4E2", "infrared": "2A2", "Raman and infrared": "4E1", "neither Raman nor infrared": "3B1 + 2B2"}}, "structure": {"cell": {"a": 4.775, "c": 6.582}, "sites": [["V", "3c", 0.5, 0, 0], ["Ge", "6i", 0.1662, 0.3324, 0]], "relaxed_in": "r²SCAN", "starting_structure": "a calculated one from the Materials Project"}, "ground_state": {"method": "r²SCAN", "program": "dft", "energy_above_hull_meV_per_atom": 95, "magnetic_order": "ferromagnetic"}, "notes_on_the_results": {"notes": ["In r²SCAN the crystal has no gap, so any laser would be in resonance.", "A separate calculation of its harmonic spectrum, by frozen waves, found no imaginary mode at its own wavevectors.", "The remaining notes are on the crystal's structure and ground state.", "Learned potentials relaxed some other structures of this formula and put them higher, and DFT didn't calculate them, so one may still be lower.", "DFT often gives a metal weak moments that the real one lacks, so this one's may not be real."]}, "run_times": {"this_property": ["r²SCAN finite-difference Γ-point phonons with their ground state (9 atoms, 968 k-points, spin-polarised): 8.7 min on 16 vCPUs (AMD EPYC)."]}}